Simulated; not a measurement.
{"material": "amorphous La₃₁Zr₃₁Y₂₀Ta₁₈ oxide", "family": "amorphous high-κ oxides", "design": {"base": "Zr", "second": "La", "second_percent": 31, "third": "Y", "third_percent": 20, "fourth": "Ta", "fourth_percent": 18, "nitrogen": 0}, "nominal_atomic_percent": {"La": 10.93, "O": 64.73, "Ta": 6.35, "Y": 7.05, "Zr": 10.93}, "method": "One cell of this glass, which learned potentials quenched from the melt and DFT then relaxed. One cell's values scatter about the glass's. Springs kept the hot anions from pairing. So fast a quench leaves more disorder than a real glass has, and the composition may really crystallise or unmix. VASP then calculated the cells in r²SCAN+rVV10 at one k-point, without spin. A cell counts as relaxed if no force is over 0.15 eV/Å. A learned potential proposes how the ions follow a strain or a field, and directions in which it slides are pinned. That can leave one cell's modulus a fifth too high. The moduli are Voigt's averages, an upper bound. Neighbours are counted within 1.32 times the cation's usual distance to its three nearest anions, and their means are over the cations. The mean bond length averages each kind of bond's median. The formation energy is from the elements' crystals and molecules, whose runs had their own cutoff and k-meshes, with no correction. The electrons' responses are plain r²SCAN's. The spectrum is of independent electrons on a finer mesh, with the empty bands raised by HSE06's shift. Tauc's line is fitted where α is 30,000 to 200,000 per cm, and no gap is given where it ends well below the cells' lowest transitions. The index is at 633 nm, from ε∞ in a finite field, with that spectrum's dispersion.", "check_against_measurements": {"summary": "Against measurements on dense films and bulk glasses of oxides and oxynitrides, this method's mean error, and its root-mean-square error in a change, were: density 1% low and 5% (45 cases); Young's modulus 18% low and 21% (29 cases); index 1% high and 3% (34 cases); dielectric constant κ 3% low and 37% (76 cases); Tauc gap 13% low and 23% (31 cases, and 1 with no value). Over amorphous materials of all sorts, they were 1% high and 2% for 50 bond lengths, and 1% high and 13% for 53 coordination numbers. No formation energy or thermal conductivity was compared.", "properties": {"density": {"bar": "met", "least_change_taken_as_resolved": "12%"}, "Young's modulus": {"bar": "missed, with an error in a change of 21% (23% among films), against a bar of 11% and 64% for predicting no change", "least_change_taken_as_resolved": "26%"}, "refractive index": {"bar": "missed, with an error in a change of 4.1% among films, against a bar of 3.5% and 19% for predicting no change", "least_change_taken_as_resolved": "7%"}, "dielectric constant κ": {"bar": "missed, with an error in a change of 37% (45% among films), against a bar of 15% and 90% for predicting no change", "least_change_taken_as_resolved": "57%"}, "Tauc gap": {"bar": "missed, with an error in a change of 23%, against a bar of 9% and 39% for predicting no change", "least_change_taken_as_resolved": "26%"}, "mean bond length": {"bar": "missed, with an error in a change of 2.7% among films, against a bar of 2% and 22% for predicting no change", "least_change_taken_as_resolved": "4%"}, "mean coordination number": {"bar": "missed, with an error in a change of 13% (15% among films), against a bar of 10% and 69% for predicting no change", "least_change_taken_as_resolved": "17%"}}}, "known_limit": "In the comparison with measurements, five of nine films with much La or Zr had a calculated κ of 1.6 to 1.8 times the measured one, though two of LaLuO₃ had a third too little. So a rise in κ that comes from adding either may not be real.", "atoms_in_the_cell": {"La": 11, "O": 64, "Ta": 6, "Y": 7, "Zr": 11}, "density_g_per_cm3": 6.185, "youngs_modulus_gpa": 110.076, "mean_coordination": 6.543, "mean_bond_length_angstrom": 2.271, "formation_energy_ev_per_atom": -3.645, "static_dielectric_constant": 20.753, "refractive_index": 2.077, "tauc_gap_ev": 5.232, "bulk_modulus_gpa": 109.228, "shear_modulus_gpa": 41.319, "electronic_dielectric_constant": 4.177, "hse06_gap_between_levels_at_gamma_ev": 5.122, "failures": [], "structure_from_the_learned_potential": {"cubic_cell_side_angstrom": 11.243, "positions_angstrom": {"La": [[5.068, 11.15, 7.679], [10.715, 7.837, 8.042], [10.222, 8.353, 4.41], [8.119, 0.06, 1.956], [1.583, 6.021, 6.075], [3.206, 7.908, 9.26], [0.26, 4.306, 3.042], [5.913, 4.006, 7.612], [5.255, 9.018, 3.324], [8.702, 4.123, 0.121], [2.176, 7.249, 2.313]], "O": [[9.957, 6.102, 9.982], [1.845, 10.029, 10.328], [2.266, 6.849, 11.214], [6.233, 1.78, 8.672], [6.027, 2.622, 3.486], [1.25, 3.828, 5.169], [3.744, 2.591, 7.572], [0.643, 10.461, 4.432], [10.438, 5.568, 6.776], [7.357, 10.444, 7.601], [8.63, 1.388, 3.826], [5.758, 11.193, 2.583], [8.612, 6.485, 4.133], [4.027, 5.194, 5.79], [9.333, 10.684, 5.958], [1.272, 0.835, 0.904], [5.806, 5.081, 1.686], [6.923, 4.314, 5.281], [1.376, 3.761, 7.667], [5.108, 0.053, 10.794], [0.598, 8.173, 6.056], [2.897, 10.23, 7.835], [8.277, 4.217, 2.602], [4.09, 10.863, 5.319], [1.356, 9.602, 1.789], [1.297, 4.156, 10.562], [9.051, 8.984, 9.18], [4.1, 5.048, 9.031], [1.441, 1.082, 6.448], [6.472, 6.353, 7.017], [5.658, 6.583, 3.951], [10.052, 1.771, 7.337], [10.473, 11.007, 2.08], [11.108, 8.113, 10.795], [3.33, 7.654, 6.943], [6.567, 4.143, 10.189], [10.14, 3.189, 9.691], [11.208, 10.204, 7.87], [7.368, 7.439, 10.19], [4.175, 3.085, 10.865], [3.359, 8.059, 4.379], [9.455, 3.523, 5.157], [7.93, 9.666, 3.874], [8.826, 7.721, 6.527], [6.75, 8.084, 1.803], [7.602, 1.822, 0.368], [0.471, 6.578, 3.926], [2.721, 5.028, 2.787], [4.099, 9.024, 1.275], [10.735, 0.351, 10.181], [6.447, 0.644, 5.456], [4.833, 6.985, 10.75], [3.003, 0.376, 2.867], [0.19, 5.85, 1.239], [10.535, 3.026, 1.166], [1.902, 1.701, 9.603], [6.134, 8.93, 5.88], [3.64, 2.564, 4.768], [5.322, 9.091, 8.955], [1.271, 6.486, 8.785], [0.495, 1.84, 3.554], [9.111, 9.388, 0.596], [8.708, 6.426, 1.084], [8.302, 4.329, 7.676]], "Ta": [[0.679, 6.03, 10.691], [1.034, 0.211, 2.848], [7.861, 3.141, 4.041], [2.332, 2.67, 6.184], [7.491, 10.352, 5.576], [9.071, 7.685, 10.941]], "Y": [[2.328, 9.559, 5.75], [7.174, 8.241, 8.089], [10.439, 1.24, 5.268], [3.243, 10.902, 0.712], [5.827, 8.829, 11.156], [4.573, 4.471, 3.701], [9.32, 11.132, 8.352]], "Zr": [[8.465, 5.727, 6.047], [5.036, 5.07, 11.034], [10.189, 3.706, 7.75], [0.263, 2.21, 10.934], [5.907, 1.906, 10.589], [1.413, 11.186, 8.709], [2.771, 3.556, 9.21], [11.224, 10.044, 0.333], [7.266, 6.317, 2.593], [4.768, 0.978, 4.009], [4.878, 7.016, 5.845]]}}, "structure_relaxed_by_dft": {"cubic_cell_side_angstrom": 11.222, "positions_angstrom": {"La": [[5.058, 11.119, 7.692], [10.65, 7.833, 8.016], [10.267, 8.41, 4.377], [8.096, 0.097, 1.966], [1.556, 6.026, 6.073], [3.215, 7.817, 9.238], [10.925, 4.436, 3.184], [5.889, 4.08, 7.831], [5.317, 8.993, 3.328], [8.475, 4.097, 0.125], [2.264, 7.22, 2.207]], "O": [[9.907, 6.123, 9.974], [1.82, 10.002, 10.319], [2.184, 6.939, 11.131], [6.151, 1.773, 8.654], [6.11, 2.57, 3.408], [1.371, 3.951, 4.923], [3.72, 2.709, 7.494], [0.668, 10.486, 4.441], [10.375, 5.579, 6.729], [7.327, 10.416, 7.612], [8.643, 1.266, 3.952], [5.72, 11.159, 2.51], [8.847, 6.356, 4.124], [3.971, 5.207, 5.648], [9.337, 10.559, 5.986], [1.171, 0.801, 0.888], [6.313, 5.005, 1.588], [6.887, 4.258, 5.299], [1.326, 3.794, 7.519], [5.029, 0.014, 10.716], [0.578, 8.197, 6.035], [2.874, 10.244, 7.779], [8.454, 4.073, 2.765], [4.093, 10.797, 5.213], [1.363, 9.57, 1.829], [1.174, 4.167, 10.431], [8.993, 8.946, 9.192], [3.995, 5.094, 9.148], [1.474, 1.189, 6.311], [6.421, 6.346, 7.017], [5.825, 6.56, 3.967], [10.057, 1.704, 7.383], [10.429, 10.917, 2.157], [11.037, 8.093, 10.864], [3.308, 7.635, 6.903], [6.365, 4.034, 10.267], [9.98, 3.157, 9.657], [11.162, 10.191, 7.882], [7.327, 7.353, 10.198], [4.017, 2.994, 10.836], [3.423, 8.0, 4.341], [9.465, 3.43, 5.31], [7.885, 9.581, 3.882], [8.745, 7.731, 6.505], [6.817, 8.083, 1.777], [7.524, 1.78, 0.373], [0.593, 6.606, 3.863], [3.673, 5.171, 1.94], [4.084, 9.003, 1.322], [10.639, 0.34, 10.204], [6.432, 0.628, 5.432], [4.785, 6.934, 10.876], [2.973, 0.496, 2.822], [0.371, 5.713, 1.285], [10.431, 3.072, 1.148], [1.794, 1.726, 9.547], [6.097, 8.915, 5.898], [3.727, 2.616, 4.666], [5.292, 9.027, 8.956], [1.21, 6.479, 8.751], [0.379, 1.881, 3.542], [9.029, 9.444, 0.585], [8.906, 6.439, 1.174], [8.263, 4.372, 7.7]], "Ta": [[0.602, 6.04, 10.672], [1.011, 0.292, 2.84], [7.875, 3.018, 4.165], [2.363, 2.781, 6.053], [7.487, 10.309, 5.59], [9.012, 7.716, 10.955]], "Y": [[2.359, 9.522, 5.711], [7.128, 8.205, 8.102], [10.498, 1.107, 5.344], [3.215, 10.876, 0.725], [5.786, 8.793, 11.156], [4.828, 4.444, 3.669], [9.273, 11.112, 8.413]], "Zr": [[8.401, 5.749, 6.061], [4.778, 5.055, 0.151], [10.134, 3.68, 7.702], [0.153, 2.255, 10.887], [5.803, 1.913, 10.579], [1.397, 11.153, 8.721], [2.705, 3.57, 9.169], [11.183, 10.045, 0.381], [7.423, 6.354, 2.592], [4.75, 0.97, 3.959], [4.852, 6.996, 5.802]]}}, "run_times": ["melt and quench on the learned potential PET-MAD-S 1.6 (with VASP's single points, to correct its pressure), 6 runs (96 to 100 atoms): 5,283 to 7,937 s each on 4 vCPUs (AMD EPYC, Intel Xeon).", "r²SCAN+rVV10 relaxation in VASP, 6 runs (96 to 100 atoms): 491 to 1,567 s each on 16 vCPUs (AMD EPYC, Intel Xeon).", "r²SCAN response to a field in VASP, 4 runs (99 to 100 atoms): 3,321 to 5,144 s each on 16 vCPUs (AMD EPYC, Intel Xeon).", "r²SCAN+rVV10 force constants in VASP, 4 runs (99 to 100 atoms): 675 to 1,147 s each on 16 vCPUs (AMD EPYC).", "r²SCAN+rVV10 elastic constants in VASP, 5 runs (96 to 100 atoms): 981 to 1,825 s each on 16 vCPUs (AMD EPYC, Intel Xeon).", "HSE06 levels in VASP, 4 runs (99 to 100 atoms): 418 to 661 s each on 16 vCPUs (AMD EPYC).", "r²SCAN optical spectrum in VASP, 4 runs (99 to 100 atoms): 1,320 to 1,653 s each on 16 vCPUs (AMD EPYC, Intel Xeon).", "r²SCAN response to a field in VASP (again, by damped steps, as the Born charges had missed their sum rule) (99 atoms): 3,308 s on 16 vCPUs (AMD EPYC).", "r²SCAN+rVV10 elastic constants in VASP, with no result: 2,254 s on 16 vCPUs (Intel Xeon)."]}